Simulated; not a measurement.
{"formula": "PrCoGa", "space_group": "Pnma", "property": "relaxed structure and formation energy", "method": {"name": "r²SCAN", "program": "our DFT code", "known_error": "On magnetic metals in our tests, it missed measured formation enthalpies by 0.08 eV per atom and volumes by 2% on average. Its competing phases and elements may have used one too. Put on one zero, their energies agreed within 0.13 meV per atom in nine of ten, but about one magnetic run in fifty ended in another state."}, "notes": ["The hull is built from a list of measured and predicted phases of these elements, in the same method. Most of those were relaxed by a learned potential and then loosely by DFT, which in a few left the potential's cell as it was.", "The states at the Fermi level are averaged over about 0.1 eV.", "The formation energy is relative to double hcp Pr, ferromagnetic fcc Co (lower in r²SCAN than its usual form) and α-Ga.", "Pr is calculated as trivalent, with its 4f electrons held in the core, so their moment and levels are left out. Its PAW file is pslibrary's, regenerated with an added f projector that was set by agreement with VASP.", "Holding 4f in the core leaves false steps in formation energy from one lanthanide to the next. The energy above the hull mostly cancels these steps. r²SCAN puts the magnetic metals Cr, Fe and Co too low in energy beside many of their compounds, so one that has been made can seem unstable, most of all where that element is among its competing phases. In our tests, the formation energies of CoSb, Co₂P, Zr₂Co, HfCo₂, FeGe, FeSi and Cr₃Si lay about 0.1 to 0.2 eV per atom above measured ones, but those of Pt's alloys with Cr or Fe (CrPt₃, FePt, FePt₃ and Fe₃Pt) lay about as far below. A frozen 4f shell overstates the lanthanides' contraction. In our r²SCAN tests against measured cells, insulators' volumes were typically 2% too large with Pr or Nd and 1 to 2% too small with Dy to Tm, against 0.5% too large with Y, La or Lu.", "A non-collinear magnetic order, of which none was calculated, may be lower.", "r²SCAN can give a metal moments that are too large, or that the real one lacks, and can choose the wrong order."], "caution": "Some of these results are doubtful; see the notes after them.", "structure": {"cell": {"a": 7.616, "b": 4.611, "c": 6.777}, "sites": [["Pr", "4c", 0.0345, 0.25, 0.1832], ["Co", "4c", 0.3604, 0.25, 0.9298], ["Ga", "4c", 0.1862, 0.25, 0.6151]], "relaxed_in": "r²SCAN", "before_relaxation": {"source": "a calculated one from the Materials Project", "space_group": "Pnma", "cell": {"a": 7.11, "b": 4.369, "c": 7.517}, "sites": [["Pr", "4c", 0.0209, 0.25, 0.1888], ["Co", "4c", 0.3036, 0.25, 0.8966], ["Ga", "4c", 0.1656, 0.25, 0.5778]]}}, "values": {"formation_energy_eV_per_atom": -0.366, "energy_above_hull_meV_per_atom": 90, "band_gap_eV": 0.0, "states_at_fermi_level_per_eV_per_atom": 0.55, "unenhanced_sommerfeld_coefficient_mJ_per_K2_per_mol_of_atoms": 1.29, "density_g_per_cm3": 7.52, "volume_Å3_per_atom": 19.83, "magnetic_order_without_4f_moments": "antiferromagnetic", "kind_of_order_is_decided_in_this_method": true, "net_moment_without_4f_moments_μB_per_formula_unit": 0.0, "dimensions_of_bonding": 3, "is_polar": false, "nearest_neighbours_Å": {"Co–Ga": 2.5, "Pr–Co": 2.94}, "neighbours": {"Pr": "4 Co (1 at 2.94, 2 at 2.96 and 1 at 3.02 Å), 6 Ga at 3.15 to 3.34 Å and 4 Pr (2 at 3.43 and 2 at 3.91 Å) [2 more Co at 3.87 Å]", "Co": "4 Ga (1 at 2.50, 1 at 2.51 and 2 at 2.65 Å) and 4 Pr (1 at 2.94, 2 at 2.96 and 1 at 3.02 Å)", "Ga": "4 Co (1 at 2.50, 1 at 2.51 and 2 at 2.65 Å) and 6 Pr at 3.15 to 3.34 Å"}, "shortest_distances_of_other_pairs_Å": {"Co–Co": 3.28, "Ga–Ga": 3.97}, "lowest_mixture_of_other_formulas": [{"formula": "PrGa", "space_group": "Cmcm", "share_of_atoms": 0.667, "formation_energy_eV_per_atom": -0.685, "structure_is_from": "the Materials Project"}, {"formula": "Co", "share_of_atoms": 0.333}], "energy_above_that_mixture_meV_per_atom": 90}, "measured": ["Measured: volume 19.17 Å³/atom (diffraction)."], "notes_on_the_results": {"notes": ["DFT reaches this structure both by itself and after a learned potential has taken the relaxation's first steps. No distortion of lower symmetry was looked for, except any that an order of spins or orbitals brings, so the crystal may be unstable against one.", "The crystal's relaxation moved far from the starting structure.", "Another structure of this formula, one from OQMD in space group P4/nmm, lies 41 meV per atom below the crystal. That structure has a formation energy of −0.407 eV per atom and 21.1 Å³ per atom, and is listed with 6 atoms in its primitive cell. On its own mesh of k-points, that structure's gap is zero in r²SCAN.", "In its magnetic order, a distortion strains the crystal by up to 0.3% and shifts atoms by up to 0.03 Å, which is averaged out in the structure that is given."]}, "run_times": {"relaxation_and_ground_state": ["The learned potential PET-OMat, first guess at the structure, which DFT may not use (12 atoms): 9 s on 4 vCPUs (Intel Xeon).", "Our DFT code, r²SCAN single point, 3 runs (12 atoms): from 25 s (200 k-points, light settings) to 27 s (54 k-points, spin-polarised) on 4 vCPUs (AMD EPYC), summing to 78 s.", "Our DFT code, r²SCAN single point, 26 runs (spin-polarised): from 12 s (12 atoms, 200 k-points, light settings) to 58 s (24 atoms, 192 k-points) on 16 vCPUs (AMD EPYC), summing to 12 min.", "Our DFT code, r²SCAN relaxation, 5 runs (spin-polarised): from 11 s (12 atoms, 60 k-points, 2 steps) to 49 s (24 atoms, 96 k-points, 5 steps) on 16 vCPUs (AMD EPYC), summing to 2.8 min.", "Our DFT code, r²SCAN single point with band energies (24 atoms, 192 k-points, bands at 160 k-points, spin-polarised): 2.3 min on 16 vCPUs (AMD EPYC).", "Together these used 4.6 vCPU-hours."]}}